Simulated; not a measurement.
{"formula": "Pd", "space_group": "Fm-3m", "property": "dilute substitutional solute", "of": {"solute": "Au"}, "method": {"name": "r²SCAN supercell, relaxed in a fixed cell and corrected for its strain", "program": "dft", "known_error": "In pure non-magnetic metals, plain r²SCAN missed 22 measured heats of solution by 0.13 eV on average and up to 0.5, 32 changes of volume by 0.6 Å³ and up to 3.8, with transition metals' the worst, and 18 bindings with a vacancy by 0.07 eV and up to 0.2, and all three heats at saturation were 0.3 to 0.7 eV too high; no magnet was checked in this functional."}, "notes": ["One atom of Au took the place of one of Pd in a ferromagnetic supercell of 48 atoms that repeats every 9.6 Å, and the atoms were relaxed in the fixed cell.", "No site between the atoms was calculated. Each relaxation kept its starting symmetry, so a lower form with less would have been missed. Zero-point motion and the entropy of vibrations are left out."], "caution": "The crystal's structure or ground state is in some doubt; see the notes after the results.", "values": {"replaces": "Pd", "heat_of_solution_from_its_element_eV": -0.15, "heat_of_solution_at_saturation_eV": 0.07, "change_of_volume_Å3_per_solute_atom": 2.4}, "structure": {"cell": {"a": 3.912}, "sites": [["Pd", "4a", 0, 0, 0]], "relaxed_in": "r²SCAN", "starting_structure": "a measured one from the Crystallography Open Database"}, "ground_state": {"method": "r²SCAN", "program": "dft", "energy_above_hull_meV_per_atom": 0, "magnetic_order": "ferromagnetic"}, "notes_on_the_results": {"notes": ["Its heat of solution is −0.15 eV, counted from fcc Au (space group Fm-3m), so dissolving it gives off heat. At saturation the heat is 0.07 eV, with a chemical potential, counted from the element at 0 K, of −0.22 eV for Au, in equilibrium with solid Pd₃Au from the Materials Project. The higher that is, the less dissolves.", "Relaxing moves the nearest atoms: 12 Pd by 0.02 Å outwards on average. By the cell's stress and the host's bulk modulus, each atom of Au would swell the crystal by 2.4 Å³, or 16% of a mean atom's volume. The Au has next to no moment. It changes the crystal's net moment by −0.94 μB.", "The remaining notes are on the crystal's structure and ground state.", "Learned potentials relaxed some other structures of this formula and put them higher, and DFT didn't calculate them, so one may still be lower.", "DFT often gives a metal weak moments that the real one lacks, so this one's may not be real."]}, "run_times": {"this_property": ["Choice of a supercell: 4 s on 16 vCPUs (AMD EPYC).", "r²SCAN single point, 3 runs (1 atom, 10,368 k-points, spin-polarised): 42 to 52 s each on 4 vCPUs (AMD EPYC), summing to 2.3 min.", "r²SCAN single point (48 atoms, 6×6×6 k-mesh, spin-polarised): 4.8 min on 16 vCPUs (AMD EPYC).", "r²SCAN relaxation in a fixed cell, 2 runs (48 atoms, 3×3×3 k-mesh, spin-polarised): 68 s (3 steps) and 2.9 min (4 steps) on 16 vCPUs.", "Together these used 2.5 vCPU-hours.", "Its runs, timed or not, include those on the perfect crystal, but not any shared ones behind its elements' energies and its competing phases."]}}